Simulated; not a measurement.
{"formula": "SrIr2P2", "space_group": "P3_221", "property": "spin–orbit splittings at the band edges", "method": {"name": "r²SCAN with spin–orbit coupling", "program": "dft", "known_error": "In our tests on 11 semiconductors with no atom heavier than tellurium, r²SCAN's split-off energies were typically 5% under the measured ones (in Carrier and Wei, arXiv:cond-mat/0403409), while its gaps are usually too narrow, and its spin splittings have had only one test against measurement (Sakano et al., arXiv:1205.3005)."}, "notes": ["The bands, and so the gap, were made self-consistent with spin–orbit coupling, with no atom moved.", "Coordinates of k are in the reciprocal axes of the conventional cell.", "The remaining notes are on the crystal's structure and ground state.", "The ground state's two gaps alone don't show whether spin–orbit coupling has inverted the bands.", "With spin–orbit coupling a gap in r²SCAN is usually too narrow, unless the bands are inverted, so it needn't be nearer the real one than the gap without."], "caution": "Some of these results are doubtful; see the notes after them.", "values": {"r²SCAN_gap_without_the_coupling_eV": 0.38, "r²SCAN_gap_with_the_coupling_eV": 0.28, "valence_top_at": "near k = (0.23, 0, 0.15)", "conduction_bottom_at": "near k = (0, 0.31, 0.21)", "valence_spin_splitting_meV": 75, "conduction_spin_splitting_meV": 120}, "structure": {"cell": {"a": 6.729, "c": 7.11}, "sites": [["Sr", "3a", 0.3997, 0, "2/3"], ["Ir", "3a", 0.8707, 0, "2/3"], ["Ir", "3b", 0.4902, 0, "1/6"], ["P", "6c", 0.1232, 0.7839, 0.0422]], "relaxed_in": "r²SCAN", "starting_structure": "a calculated one from the Materials Project"}, "ground_state": {"method": "r²SCAN", "program": "dft", "energy_above_hull_meV_per_atom": 0, "magnetic_order": "none"}, "notes_on_the_results": {"notes": ["In so narrow a gap the coupling may have inverted the bands, which this calculation doesn't check.", "Without the coupling, neither edge is a threefold level that lies clear of the other bands, so no split-off energy is given.", "Spins at the valence edge: the band's two branches lie 75 meV apart. The edge is a valley away from the k-points at which time reversal makes them meet, so it has no linear coefficient. Of such points the band comes nearest to the edge at Γ, 149 meV lower, near which its branches part by 2αk, with α of 0.66 eV Å along [0 0 1] and 0.43 across it.", "Spins at the conduction edge: the band's two branches lie 122 meV apart, with their spins roughly along [0 0 1]. The edge is a valley away from the k-points at which time reversal makes them meet, so it has no linear coefficient. Of such points the band comes nearest to the edge at L, 191 meV higher, near which its branches part by 2αk, with α of 1.69 eV Å roughly along [2 1 0], 0.28 along [0 1 0], and next to nothing at right angles to both.", "The remaining notes are on the crystal's structure and ground state.", "In r²SCAN, a gap as narrow as this crystal's is often half the real one, or less."]}, "run_times": {"this_property": ["r²SCAN+SOC single point with band energies (15 atoms, 4×4×4 k-mesh, with a search for the band edges over many further k-points): 39 s on 16 vCPUs (AMD EPYC)."]}}